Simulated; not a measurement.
{"formula": "Bi8Se9", "space_group": "R-3m", "property": "Raman spectrum", "method": {"name": "harmonic modes at Γ, from force constants by displacements in r²SCAN+rVV10", "program": "The DFT code, with our own scripts for the modes and their symmetries", "known_error": "In our tests on 8 metals, half of 23 measured Raman lines were met within 2.1%, but three were 13 to 15% off."}, "notes": ["Only a few kinds of bond are examined in naming a mode's motion, so it may also stretch others.", "The lines' areas aren't calculated.", "The k-points can move a metal's low modes far: in our tests a denser mesh raised one by half in one metal, and made a large imaginary one real in another.", "The vibrations are calculated without spin–orbit coupling, which can shift them with such heavy atoms."], "caution": "Some of these results are doubtful; see the notes after them.", "values": {"lines_allowed_by_symmetry": 16, "strongest_line_cm-1": null, "strongest_line_percent_of_area": null, "strongest_line_efficiency_1e-9_per_cm_per_sr": null, "total_efficiency_1e-9_per_cm_per_sr": null, "lines": [{"frequency_cm-1": 13, "symmetry": "Eg", "kinetic_energy_and_motion": "Bi 70%, Se 30%"}, {"frequency_cm-1": 19, "symmetry": "A1g", "kinetic_energy_and_motion": "Bi 64%, Se 36%"}, {"frequency_cm-1": 39, "symmetry": "Eg", "kinetic_energy_and_motion": "Bi 83%, Se 17%"}, {"frequency_cm-1": 40, "symmetry": "Eg", "kinetic_energy_and_motion": "Bi 84%, Se 16%"}, {"frequency_cm-1": 66, "symmetry": "A1g", "kinetic_energy_and_motion": "Bi 67%, Se 33%"}, {"frequency_cm-1": 71, "symmetry": "A1g", "kinetic_energy_and_motion": "Bi 68%, Se 32%"}, {"frequency_cm-1": 84, "symmetry": "Eg", "kinetic_energy_and_motion": "Se 73%, Bi 27%; stretches Bi–Se"}, {"frequency_cm-1": 104, "symmetry": "Eg", "kinetic_energy_and_motion": "Bi 100%; stretches Bi–Bi"}, {"frequency_cm-1": 130, "symmetry": "Eg", "kinetic_energy_and_motion": "Se 83%, Bi 17%; stretches Bi–Se"}, {"frequency_cm-1": 133, "symmetry": "A1g", "kinetic_energy_and_motion": "Bi 97%; stretches Bi–Bi"}, {"frequency_cm-1": 133, "symmetry": "Eg", "kinetic_energy_and_motion": "Se 88%; stretches Bi–Se"}, {"frequency_cm-1": 138, "symmetry": "Eg", "kinetic_energy_and_motion": "Se 92%; stretches Bi–Se"}, {"frequency_cm-1": 155, "symmetry": "A1g", "kinetic_energy_and_motion": "Se 98%; stretches Bi–Se"}, {"frequency_cm-1": 170, "symmetry": "A1g", "kinetic_energy_and_motion": "Se 63%, Bi 37%; stretches Bi–Se"}, {"frequency_cm-1": 176, "symmetry": "A1g", "kinetic_energy_and_motion": "Se 67%, Bi 33%; stretches Bi–Se"}, {"frequency_cm-1": 178, "symmetry": "A1g", "kinetic_energy_and_motion": "Se 68%, Bi 32%; stretches Bi–Se"}], "optical_modes_by_where_symmetry_allows_them": {"Raman": "8A1g + 8Eg", "infrared": "8A2u + 8Eu"}}, "structure": {"cell": {"a": 4.19, "c": 99.802}, "sites": [["Bi", "6c", 0, 0, 0.1154], ["Bi", "6c", 0, 0, 0.1755], ["Bi", "6c", 0, 0, 0.3525], ["Bi", "6c", 0, 0, 0.4106], ["Se", "3a", 0, 0, 0], ["Se", "6c", 0, 0, 0.0621], ["Se", "6c", 0, 0, 0.2367], ["Se", "6c", 0, 0, 0.2989], ["Se", "6c", 0, 0, 0.4643]], "relaxed_in": "r²SCAN+rVV10", "starting_structure": "a calculated one from the Materials Project"}, "ground_state": {"method": "r²SCAN+rVV10", "program": "dft", "energy_above_hull_meV_per_atom": 4, "magnetic_order": "none"}, "notes_on_the_results": {"notes": ["In r²SCAN+rVV10 the crystal has no gap, so any laser would be in resonance.", "The lowest frequency is too near zero to tell whether the crystal would distort, since for such a vibration a real one under 20 cm⁻¹ can't be told from an imaginary one.", "A separate calculation of its harmonic spectrum, by frozen waves, found no imaginary mode at its own wavevectors.", "The remaining notes are on the crystal's structure and ground state.", "The ground state's bands, in r²SCAN+rVV10, touch or overlap only slightly, and that functional can close a real gap.", "Spin–orbit coupling takes the ground state's density of states at the Fermi level from 0.04 to 0.09 per eV per atom."]}, "run_times": {"this_property": ["r²SCAN+rVV10 finite-difference Γ-point phonons with their ground state (17 atoms, 256 k-points): 35 min on 16 vCPUs (AMD EPYC)."]}}